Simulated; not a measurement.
{"material": "amorphous Hf₆₇Si₂₈Al₅ oxynitride with 50% N", "nominal_atomic_percent": {"Al": 1.94, "Hf": 25.97, "N": 30.62, "O": 30.62, "Si": 10.85}, "how_its_cells_were_made": "The learned potential PET-MAD-S 1.6 cooled 6 melts of about 98 atoms (starting temperature 4200 to 4500 K) at 93 to 99 K/ps, with its pressure corrected to DFT's, to 45% of their starting temperature, and then to 300 K in a few ps. VASP, in r²SCAN+rVV10 without spin, then relaxed each glass's atoms and volume at 0 K. Springs kept the hot anions from pairing. So fast a quench leaves more disorder than a real glass has, and the composition may really crystallise or unmix.", "cell": "Number 1 of 6. One cell's values scatter about the glass's.", "atoms_in_the_cell": {"Al": 2, "Hf": 25, "N": 30, "O": 30, "Si": 11}, "structure": {"method": "A learned potential's quench, last relaxed in r²SCAN+rVV10 by our DFT code.", "cubic_cell_side_angstrom": 10.703, "positions_angstrom": {"Al": [[10.45, 4.45, 6.6], [6.37, 0.26, 2.18]], "Hf": [[3.39, 7.47, 5.33], [6.55, 4.04, 9.57], [8.84, 2.88, 1.61], [9.5, 8.14, 6.41], [4.22, 6.94, 8.91], [7.53, 7.28, 9.23], [9.21, 7.93, 1.09], [10.15, 5.17, 9.38], [7.33, 3.38, 4.62], [9.61, 5.62, 3.9], [0.7, 2.33, 9.61], [2.54, 3.28, 5.94], [8.17, 0.24, 6.38], [6.55, 0.05, 9.18], [0.78, 2.54, 3.63], [1.76, 7.8, 0.34], [4.11, 2.28, 8.53], [3.1, 4.16, 0.38], [0.12, 0.18, 1.6], [9.84, 10.21, 8.84], [4.36, 0.04, 5.53], [0.84, 8.32, 3.49], [6.22, 8.4, 6.54], [3.43, 9.48, 2.76], [1.34, 0.01, 6.45]], "N": [[3.45, 4.89, 2.25], [10.05, 10.23, 6.51], [4.92, 6.73, 6.88], [8.01, 9.08, 8.2], [6.92, 9.3, 2.7], [1.86, 1.38, 2.24], [6.34, 4.38, 6.28], [3.37, 6.5, 0.3], [3.79, 5.23, 5.05], [1.08, 4.3, 0.06], [5.31, 8.71, 8.62], [1.7, 9.38, 1.67], [7.25, 7.88, 0.41], [4.52, 0.51, 3.37], [3.12, 2.86, 4.01], [8.16, 4.95, 8.53], [2.98, 7.43, 3.17], [8.86, 4.68, 5.67], [9.77, 9.34, 2.78], [2.12, 9.51, 4.75], [0.17, 3.62, 8.15], [7.07, 1.89, 2.7], [10.52, 7.26, 4.88], [3.37, 1.54, 6.7], [0.28, 6.75, 1.61], [6.91, 3.62, 0.74], [4.86, 8.8, 5.04], [9.99, 1.6, 0.22], [0.02, 4.21, 2.75], [7.97, 9.05, 5.26]], "O": [[0.86, 0.59, 8.5], [10.5, 6.18, 7.36], [4.4, 2.49, 1.56], [6.11, 2.16, 8.77], [4.73, 9.03, 1.3], [6.61, 0.25, 0.37], [3.18, 9.72, 7.16], [2.68, 2.35, 9.93], [4.36, 0.34, 9.21], [5.47, 6.79, 2.21], [4.51, 4.04, 9.7], [8.37, 0.85, 8.39], [3.82, 4.14, 7.34], [9.91, 1.55, 2.91], [9.39, 7.07, 9.87], [8.21, 4.31, 3.14], [5.57, 3.85, 3.41], [6.04, 10.64, 6.7], [8.22, 1.85, 5.37], [0.37, 8.58, 7.9], [2.43, 6.96, 7.19], [1.03, 1.73, 5.49], [9.38, 4.75, 0.58], [0.86, 4.26, 5.28], [10.24, 9.41, 0.03], [8.43, 7.17, 3.08], [1.16, 6.56, 9.43], [5.89, 6.05, 9.43], [7.69, 6.85, 6.81], [2.83, 8.69, 9.48]], "Si": [[5.99, 2.98, 1.98], [1.04, 7.12, 7.93], [7.74, 5.18, 6.88], [6.13, 8.2, 1.63], [3.44, 1.71, 2.75], [3.87, 6.5, 1.98], [8.27, 8.81, 3.59], [3.85, 9.63, 8.64], [0.2, 5.04, 1.32], [3.98, 4.3, 3.68], [4.83, 5.12, 6.4]]}}, "density": {"method": "The volume that VASP's r²SCAN+rVV10 gave after the learned potential's quench.", "known_error": "It was 4% from the measured density (root mean square) in 45 oxide glasses and dense films.", "g_per_cm3": 7.75}, "thermal_conductivity": {"method": "Calculated by the harmonic theory of Allen and Feldman, in r²SCAN+rVV10 without spin, by our plane-wave PAW DFT code. That relaxed the cell's atoms again at its volume, to 0.003 eV/Å, and found its force constants by perturbation theory, at 500 eV and Γ. They were interpolated to 4×4×4 wavevectors, with the long-ranged forces of the Born charges. A mode's diffusivity sums its couplings to the others by the heat flux, and we gave that sum's delta function a Gaussian's standard deviation of 1.3 meV, which is four spacings of the lower half of the modes. The modes have Bose–Einstein statistics, and the structure is frozen at every temperature. Anharmonicity, the long free paths of sound waves, any electrons' heat and a film's interfaces are left out.", "known_error": "It usually reads low, and it failed its check on films. For about 55 bulk oxide glasses at room temperature, it gave a median 0.8 of the measured value, and 0.65 to 1.1 for eight in ten. About a quarter of those were measured as diffusivities, which we multiplied by our own heat capacities. For 19 oxide and nitride films the median was 0.8 too, but that range was 0.5 to 1.6, and it predicted the changes between one laboratory's films no better than assuming none. In–Zn and In–Ga–Zn oxides read 0.45 to 0.75, and no oxide of Hf or Zr could be checked. Other temperatures are nearly unchecked, and the cold values can be much lower still, as Si₃N₄'s was at 100 K.", "at_300_k_w_per_m_k": 0.696, "along_x_y_and_z_at_300_k_w_per_m_k": [0.716, 0.71, 0.662], "by_temperature_w_per_m_k": {"100 K": 0.335, "150 K": 0.46, "200 K": 0.561, "250 K": 0.638, "300 K": 0.696, "400 K": 0.773, "500 K": 0.818, "600 K": 0.847}}, "dielectric_response": {"method": "Perturbation theory in r²SCAN+rVV10 by our DFT code, on a shifted 2×2×2 mesh, with the ions' part from the harmonic modes at Γ. One soft mode can dominate that part in a cell.", "known_error": "These weren't themselves checked against measurements. In 356 oxide cells both constants were a median 2% above those of a method in VASP, whose static constant erred by about 25% against measured oxides. That one was 1.6 to 1.8 times too high for five of nine films with much La or Zr, and only 0.4 to 0.6 of the four highest measured constants, those of Nb₂O₅, SrTa₂O₆, LaLuO₃ and a bismuth borate.", "electronic_dielectric_constant": 4.99, "static_dielectric_constant": 17.2, "mean_born_charges_e": {"Al": 3.07, "Hf": 4.67, "N": -2.91, "O": -2.42, "Si": 3.38}}, "run_times": ["r²SCAN+rVV10 relaxation, perturbation theory with a field and Allen–Feldman sums in our DFT code (98 atoms): 722 s on 16 vCPUs (AMD EPYC)."]}